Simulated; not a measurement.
{"formula": "Ba3SrSb2O9", "space_group": "P-1", "property": "point defect", "of": {"defect": "Sr on Sb's site", "site": ["Sb", "2i", 0.3591, 0.6874, 0.1562]}, "method": {"name": "r²SCAN supercell at one k-point, searched from several starting structures in PBEsol, corrected for its size, and set against HSE06's band edges", "program": "VASP 6.6.1, with our DFT code for the band edges and the permittivity, and pydefect 0.10.1 for the correction"}, "notes": ["This Sr has no valence electron left to give once the defect's charge is −3, so at −1 the further holes are on the host's atoms. Only the nearest neighbours are listed, so longer bonds may be left out.", "The remaining notes are on the crystal's structure and ground state.", "The gap in r²SCAN is typically 20 to 30% too narrow, by our tests."], "caution": "Some of these results are doubtful; see the notes after them.", "structure": {"cell": {"a": 6.114, "b": 6.118, "c": 15.173, "alpha": 90.17, "beta": 91.99, "gamma": 119.79}, "sites": [["Ba", "2i", 0.0115, 1.005, 0.2498], ["Ba", "2i", 0.3087, 0.6465, 0.9067], ["Ba", "2i", 0.3567, 0.6781, 0.5976], ["Sr", "1a", 0, 0, 0], ["Sr", "1b", 0, 0, 0.5], ["Sb", "2i", 0.3087, 0.6493, 0.344], ["Sb", "2i", 0.3591, 0.6874, 0.1562], ["O", "2i", 0.0542, 0.5641, 0.2346], ["O", "2i", 0.0815, 0.327, 0.3939], ["O", "2i", 0.1761, 0.8421, 0.3981], ["O", "2i", 0.1774, 0.3999, 0.0767], ["O", "2i", 0.2756, 0.908, 0.0906], ["O", "2i", 0.3131, 0.1996, 0.891], ["O", "2i", 0.4151, 0.2602, 0.5713], ["O", "2i", 0.4378, 0.486, 0.2544], ["O", "2i", 0.5151, 0.9468, 0.2612]], "relaxed_in": "r²SCAN", "starting_structure": "a measured one from the Crystallography Open Database"}, "values": {"stable_charges": null, "transition_levels": null, "formation_energy_with_fermi_level_at_valence_band_top_eV": null, "formation_energy_with_fermi_level_in_mid_gap_eV": null}, "ground_state": {"method": "r²SCAN", "program": "our DFT code", "energy_above_hull_meV_per_atom": 0, "magnetic_order": "none"}, "notes_on_the_results": {"notes": ["Charges from +1 to −3 were calculated, in a supercell of 90 atoms whose images lie 10.6 Å apart. There, at one mean-value k-point, away from Γ, VASP relaxed 22 defect structures with PBEsol, and then, with r²SCAN, the best at each charge that the defect held. A relaxation stops, often at its first step in the second functional, once it is predicted to gain under 4 meV more in the first or 8 meV in the second, and that gain is counted. One that runs out of steps may have up to 50 meV left. The size correction (after Kumagai and Oba) uses a static permittivity of 16 to 28 by axis. Of two sites it is on the one that is lowest at a charge of −3, by 0.05 eV in PBEsol. Its other charges were started only there, and on another site its levels may differ.", "The band edges are HSE06's, by our DFT code, 5.1 eV apart. Aligned by the mean electrostatic potential, HSE06's valence-band top lies 0.80 eV below r²SCAN's, and its conduction-band bottom 0.24 eV above r²SCAN's, whose gap is 4.09 eV with the supercell's settings. These values leave out spin–orbit coupling, which hardly changes the ground state's gap. Unless it is said below, a deep level stays put while those edges move, so its depth changes by that edge's shift.", "The defect's levels aren't settled, since at a charge of +1 and −1 a run didn't finish or didn't settle.", "The study goes on without counting those runs of the defect, so none of the numbers below is settled. As the Fermi level rises through the gap, the defect's charge goes from 0 to −1, then −3. (0/−1) isn't settled: at a charge of 0, its hole might trap itself in so polar a crystal, and no distortion that would trap it was calculated. (−1/−3) lies 2.59 eV above the valence-band top and 2.53 eV below the conduction-band bottom. It takes more than one electron at once (negative U), and there the charge −2 lies 0.11 eV higher with its hole self-trapped (and its self-interaction taken out). It isn't known whether the defect can turn positive.", "At a charge of −3, it has 6 O at 2.29 to 2.55 Å, where Sb had 6 O at 1.93 to 2.13 Å, and 2 O atoms have moved 0.6 to 0.8 Å off their sites. At a charge of −1, it has 6 O at 2.25 to 2.57 Å, where Sb had 6 O at 1.93 to 2.13 Å, and one O atom has moved 1.4 Å off its site, and two O have formed a bond of 1.47 Å.", "Formation energy, not settled: 2.77 eV with the Fermi level in mid-gap (5.21 eV or less at the valence-band top and −4.85 eV at the conduction-band bottom), under the conditions of growth that favour the defect most, with chemical potentials, counted from the elements at 0 K, of −4.85 eV for Sr and −5.05 eV for Sb, in equilibrium with O₂ gas at 1000 K and 1 bar, solid BaO from the Materials Project and solid SrO from the Materials Project. Under the conditions that favour it least, it costs 4.28 eV more. Where the energy is below zero, the defect would form until it had moved the Fermi level.", "At a charge of −2 the defect can capture an electron from the conduction-band bottom, which frees 2.64 eV. Its luminescence isn't settled, since its levels aren't, so these numbers are only for information. The atoms then move, by 6.0 amu^½ Å in mass-weighted distance, and give 1.16 eV to phonons, so the emission peaks at 1.48 eV. Of that relaxation, 0.30 eV is the correction for the cell's size, mostly for the ions' polarisation beyond it. The motion and its forces are only those within the cell. By the forces that set off that motion, the phonons' mean energy is 40 meV, and so the Huang–Rhys factor is 29. That makes the band 0.51 eV wide at half its height in the cold, and 0.63 eV at 300 K. The two states' parabolas cross 0.47 eV up, which is the classical barrier to capture without light. Any error in HSE06's gap passes into these energies. This capture is at the level (−2/−3), 2.49 eV above the valence-band top and 2.64 eV below the conduction-band bottom. That isn't among the levels above, since the state at a charge of −2 misses being stable by 0.11 eV where it comes nearest. In that state the hole traps itself. 72% of its orbital is on one O, with 13% on another O and 7% on one Sr nearby. The first O's 2 bonds to Sr, of 2.29 to 2.31 Å, lengthen by between 0.02 and 0.10 Å, and its 2 bonds to Ba, of 2.46 to 2.58 Å, lengthen by 0.11 Å.", "At a charge of +1 and −1 at least one starting structure didn't settle, or rearranged the whole cell, and is left out.", "These further numbers aren't settled. States at a charge of +1 and 0 aren't counted, since this method can't put a further, loosely held hole on the same footing as the trapped first one. If they are counted, then by r²SCAN's own states, at +1, 0, −1, −2 and −3, without the trapped one, (+1/0) lies 0.17 eV above the valence-band top, and (0/−1) lies 1.41 eV above the valence-band top."], "on_the_method": {"known_error": "This sort of defect wasn't checked systematically, but donors' levels deeper than 0.1 eV were 0.4 eV from measured ones on average, and anion vacancies' 0.6 eV; formation energies were 0.5 eV off for Schottky and Frenkel pairs, nearly all in halides, and a like calculation of neutral oxygen vacancies was 0.8 eV off."}}, "run_times": {"this_property": ["Our DFT code, r²SCAN single point (30 atoms, 24 k-points): 8 s on 16 vCPUs (Intel Xeon).", "Our DFT code, HSE06 single point with band energies (30 atoms, 12 k-points, bands at 4 k-points): 5.0 min on 16 vCPUs (Intel Xeon).", "Our DFT code, r²SCAN single point with band energies (30 atoms, 50 k-points, bands at 4 k-points): 22 s on 16 vCPUs (Intel Xeon).", "Our DFT code, r²SCAN DFPT Γ-point phonons, permittivity and Born charges with their ground state (30 atoms, 24 k-points, further k-points of its own for the field's response): 2.7 min on 16 vCPUs (AMD EPYC).", "pydefect, finite-size charge corrections, 29 runs: 2 to 7 s each on 4 vCPUs, summing to 89 s.", "Its runs, timed or not, include those on the perfect crystal, and any on an element, but not those behind its hull of competing phases."]}}